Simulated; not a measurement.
{"formula": "CsCl", "space_group": "Pm-3m", "property": "the electronic and static permittivities, Born charges and optical vibrations at Γ", "method": {"name": "the dielectric response, starting from the crystal as relaxed in B3LYP", "program": "our DFT code", "run_in": "B3LYP", "as_run": ["Our DFT code calculated the response to a field and the vibrations at Γ by perturbation theory in B3LYP, for the relaxed crystal."], "by_quantity": ["birefringence: B3LYP, of the electrons alone, at long wavelengths; in size", "refractive index: B3LYP, of the electrons alone, at long wavelengths"], "in_general": "Perturbation theory gives the electronic permittivity and, except in most magnets, the Born charges. Where it can't take the ground state's functional, another stands in. Harmonic vibrations give the ions' part. Against measurements, r²SCAN's electronic permittivity was typically 5% off (HSE06's 2%), at worst 31% high or 66% low, and the top frequency 3%. Across 120 crystals, r²SCAN's static permittivity was typically 4% off below 20, and 21% above. Our DFT code gives the electrons' response and force constants. A repeat uses VASP. Our own scripts take slopes where runs give only forces or Berry phases, impose symmetry and sum rules, find the modes, and apply Gonze and Lee's formulas."}, "notes": ["Our DFT code calculated the response to a field and the vibrations at Γ by perturbation theory in B3LYP, for the relaxed crystal."], "values": {"electronic_permittivity": 2.53, "static_permittivity": 10.4, "refractive_index": 1.591, "birefringence": 0, "lowest_optical_vibration_at_Γ_in_cm⁻¹": 70, "highest_vibration_at_Γ_without_the_longitudinal_shift_in_cm⁻¹": 70, "highest_vibration_at_Γ_with_the_longitudinal_shift_in_cm⁻¹": 141}, "structure": {"cell": {"a": 4.259}, "sites": [["Cs", "1a", 0, 0, 0], ["Cl", "1b", 0.5, 0.5, 0.5]], "relaxed_in": "B3LYP", "starting_structure": "a measured one from the Crystallography Open Database"}, "notes_on_the_results": {"notes": ["Electronic permittivity ε∞, with the ions held: 2.53. Well below the gap and above the vibrations, the mean gives a refractive index of 1.591.", "Born charges in e, as means over directions: Cs +1.30, Cl −1.30.", "Static permittivity, with the ions free and the cell held: 10.4. The ions' part comes from the vibration at 70 cm⁻¹, whose kinetic energy is 79% Cl and 21% Cs.", "Optical vibrations at Γ, without the longitudinal shift, in cm⁻¹: 70* (×3). Those marked * are infrared-active. With the field that a long polar wave brings, the highest frequency in any direction is 141 cm⁻¹."]}, "run_times": {"this_calculation": ["Our DFT code, B3LYP DFPT Γ-point phonons with their ground state (2 atoms, 108 k-points): 19 s on 16 vCPUs (Intel Xeon).", "Our DFT code, B3LYP single point (2 atoms, 32 k-points): 3 s on 16 vCPUs (Intel Xeon).", "Our DFT code, B3LYP DFPT permittivity and Born charges with their ground state, 2 runs (2 atoms): 15 s (32 k-points) and 17 s (128 k-points) on 16 vCPUs (Intel Xeon).", "Together these used 14 vCPU-minutes."]}}